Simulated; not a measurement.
{"step": "CH* → C* + H*", "face": "Ir(211)", "about": "Part of a network of reactions for the thermal atomic layer deposition of Ir on itself. The slab was cut from the crystal at rev-vdW-DF2's lattice (a = 3.859 Å), and is 8.5 Å thick, with its lowest 50% of atoms held. It has (111) terraces three atoms wide, between (100) steps. In rev-vdW-DF2's tests of this slab with Cl, CO and an adatom, a finer k-mesh than the energies' moved an energy of adsorption by up to 0.008 eV (0.4%), a wider cell (where the site was the same) by 0.009 eV (0.5%), and more held layers by 0.02 eV (1.2%), where the percentages are of those energies' mean size.", "method": "Plane-wave PAW DFT in our DFT code. rev-vdW-DF2 made the structures and vibrations, from starts that learned potentials proposed, and r²SCAN+rVV10, optB88-vdW and RPBE are single points on those structures. optB88-vdW is close kin to rev-vdW-DF2, so their agreement shows little, and RPBE has no dispersion, so it binds large fragments too weakly. A star marks what is adsorbed. Each fragment is alone in its cell on a clean face, where a film that grows is crowded and rough. Energies are electronic, with no zero-point energy unless they say so. The slab is Ir72, with its lowest 36 atoms held, in a cell of 1.09 nm² by 25 Å, with a dipole correction. Its k-mesh is 2×2 shifted for structures and 3×3 shifted for energies, which are extrapolated from a Gaussian smearing of 0.2 eV. Each energy had a search for lower electronic states. rev-vdW-DF2's also tested for a magnet, and the other methods have spin only where it found one. Wavenumbers are with the slab held still, so by the reduced mass the stretch of a bond to one of its atoms is too low, by up to about half where that atom is much the lighter. Reactants and products are each at their lowest found, and apart, from runs that aren't among those timed here. Atoms count as bonded within 1.22 times the sum of their covalent radii plus 0.1 Å, and hollows of different stacking aren't told apart.", "search": "The learned potential PET-MAD began 18 scans and 40 guesses with the bonds half made, and refined the lowest, which it also tried at 24 other places. Another learned potential climbed from 32 copies of the lowest tops. DFT tried 2 of the lowest paths, and a lower one may exist. Moves between sites and conformers are taken to be faster than the step. One calculator jumped between all these structures, which is the likely cause of any warning on its trajectory's energy.", "known_errors": ["Against 15 barriers of small molecules on Ru, Rh, Ir and NiAl, derived from measurements (three are those of functionals that match molecular beams, one of them RPBE), the mean absolute error was 0.41 eV (46% of the mean size) in rev-vdW-DF2, 0.50 (55%) in r²SCAN+rVV10, 0.35 (39%) in optB88-vdW and 0.16 (18%) in RPBE. On average rev-vdW-DF2 put the 7 from the gas 0.56 eV (77%) too low, the 5 splittings on the surface 0.29 eV (31%) too low and the 3 recombinations 0.28 eV (22%) too high. In rev-vdW-DF2, 29 differences between them of over 0.2 eV (0.87 on average) were 58% off, and 86% had the right sign. So rev-vdW-DF2 missed our pass mark (0.2 eV and 25%, with differences under 50% off and 85% right in sign). RPBE met it. Trends between faces are barely tested. No measured case had a halogen, a precursor or a large ligand, or was on Mo or a silicide.", "A random 162 steps were searched again on PET-MAD alone, about three times as hard and from another seed. In rev-vdW-DF2 its top was over 0.1 eV lower (about 14% of a typical barrier) in 24, and that much higher in 11. Only 10 of the lower ones were converged saddles that lead to the products, and those were at most 0.5 eV lower.", "As a test of the program alone, VASP made r²SCAN+rVV10 single points on the same structures for 1099 steps of smaller fragments without spin. Its barriers differed from our DFT code's by a mean 0.004 eV (0.6% of their mean size), and by at most 0.03."], "outcome": "The top is a saddle that was converged on DFT's forces, with a negative curvature along its mode. DFT relaxations from its two sides gave the structures before and after it. Those could stop at 0.05 eV/Å, so either may be a shelf and no true minimum.", "top_above_the_reactants_eV": {"rev-vdW-DF2": 0.94, "r²SCAN+rVV10": 0.89, "optB88-vdW": 0.99, "RPBE": 0.99, "range": "0.10 eV, 10% of their mean size (0.10 eV without RPBE)"}, "reaction_energy_eV": {"rev-vdW-DF2": 0.05, "r²SCAN+rVV10": -0.08, "optB88-vdW": 0.09, "RPBE": 0.12, "range": "0.20 eV, of values near zero (0.17 eV without RPBE)", "signs": "differ"}, "rates": {"about": "By transition-state theory, at kT/h over the highest in free energy of the top and the two sides, with no tunnelling, diffusion or count of equivalent paths. Where two fragments meet, a constant is per site, and is to be multiplied by both coverages. The adsorbate's atoms vibrate harmonically on a rigid slab, with imaginary modes and those under 50 cm⁻¹ raised to that, which understates the entropy of what is loosely bound.", "°C": [200, 300, 400], "forward": {"rev-vdW-DF2_zero_point_change_to_the_top_eV": -0.13, "rev-vdW-DF2_prefactor_over_the_top_at_300_°C_per_s": "1.1e+13", "log10_rate_constant_per_s": {"rev-vdW-DF2": [4.4, 6.0, 7.1], "r²SCAN+rVV10": [4.9, 6.4, 7.5], "optB88-vdW": [3.9, 5.5, 6.7], "RPBE": [3.9, 5.5, 6.7], "range": [1.0, 0.9, 0.8], "range_without_RPBE": [1.0, 0.9, 0.8]}}, "backward": {"rev-vdW-DF2_zero_point_change_to_the_top_eV": -0.04, "rev-vdW-DF2_prefactor_over_the_top_at_300_°C_per_s": "1.1e+13", "log10_rate_constant_per_s": {"rev-vdW-DF2": [3.9, 5.6, 6.7], "r²SCAN+rVV10": [3.1, 4.9, 6.1], "optB88-vdW": [3.8, 5.5, 6.7], "RPBE": [4.1, 5.7, 6.9], "range": [1.0, 0.8, 0.8], "range_without_RPBE": [0.8, 0.7, 0.6]}}}, "in_rev-vdW-DF2": {"apart": {"CH*": "C to 3 Ir", "C*": "C to 3 Ir", "H*": "H to 2 Ir"}, "along_the_path": {"before": {"eV_against_the_top_on_the_structures_mesh": -0.97, "parting_C1–H2_Å": 1.1, "bonded": "C to 3 Ir"}, "top": {"eV_against_the_top_on_the_structures_mesh": 0.0, "parting_C1–H2_Å": 1.51, "bonded": "C to 3 Ir; H to 1 Ir"}, "after": {"eV_against_the_top_on_the_structures_mesh": -0.87, "parting_C1–H2_Å": 3.23, "bonded": "C to 3 Ir; H to 2 Ir"}}, "at_the_top": {"bonds_to_the_slab_Å": {"C1–Ir(s)": [1.92, 1.97, 1.98], "H2–Ir(s)": [1.7]}, "bader_charge_e": -0.43, "bader_charges_e": {"C1": -0.46, "H2": 0.03}, "work_function_eV": {"clean": 5.53, "with_it": 5.53}, "d_band_centre_of_the_bonded_atoms_when_clean_eV": -2.03, "largest_move_of_a_slab_atom_Å": 0.17, "wavenumbers_cm-1": "956i 403 517 534 587 1769", "structure_Å": "C1 0.00 0.00 0.83; H2 -0.60 1.12 1.66; Ir(s) -0.86 -0.98 -0.66; Ir(s) 1.76 -0.10 0.08; Ir(s) -0.51 1.74 0.08"}}, "run_times": ["a search for a fragment's poses with the learned potential PET-MAD (74 atoms): 84 s on 16 vCPUs (AMD EPYC).", "a search for a step's saddles with the learned potential PET-MAD (74 atoms): 1,105 s on 16 vCPUs (Intel Xeon).", "rev-vdW-DF2 search for a saddle and its ends in our DFT code, with the learned potential PET-MAD choosing the steps (74 atoms): 2,787 s on 16 vCPUs (Intel Xeon).", "rev-vdW-DF2 relaxation of a slab in our DFT code (72 atoms): 37 s on 16 vCPUs (AMD EPYC).", "rev-vdW-DF2 single point on a slab in our DFT code, with a search for lower electronic states, 3 runs (72 to 74 atoms): 23 to 318 s each on 16 vCPUs (AMD EPYC).", "r²SCAN+rVV10 single point on a slab in our DFT code, with a search for lower electronic states, 2 runs (72 to 74 atoms): 120 to 284 s each on 16 vCPUs (AMD EPYC, Intel Xeon).", "optB88-vdW single point on a slab in our DFT code, with a search for lower electronic states, 2 runs (72 to 74 atoms): 48 to 107 s each on 16 vCPUs (AMD EPYC, Intel Xeon).", "RPBE single point on a slab in our DFT code, with a search for lower electronic states, 2 runs (72 to 74 atoms): 36 to 37 s each on 16 vCPUs (AMD EPYC).", "searches for saddles and their ends with a learned potential, and not DFT (74 atoms): 17 s on one shared H100.", "rev-vdW-DF2 force constants of an adsorbate by finite differences in our DFT code (74 atoms): 195 s on 16 vCPUs (AMD EPYC)."]}